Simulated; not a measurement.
{"formula": "La2Mg3Ni2Zn", "space_group": "Cm", "property": "orbital make-up of the electronic states", "method": {"name": "r²SCAN, with Löwdin's projections of the states", "program": "our DFT code", "known_error": "In our tests on 61 crystals, our DFT code and VASP agreed within 0.05 eV on a centre and 1 point on a share nine times in ten, but another choice of orbitals often changes a share by 10 to 60% of itself, and typically moves a centre by 0.1 eV, or by 0.3 for an early metal's d and 0.7 for a metal's p."}, "notes": ["Our DFT code projects the states on free atoms' orbitals, made orthogonal by Löwdin's method, and our own script averages over energy, so counts and shares are approximate.", "A shell's centre is the mean energy of the middle 80% of its filled states, over all its element's atoms, and its marks are the means around their 10% and 90% points. Its count includes its share of the bonds, so a formally empty shell has one too.", "In our tests against measurement (in arXiv:1505.05245 and arXiv:2007.11150), r²SCAN put the d states of Zn and Cd 1.6 to 3.2 eV too high.", "Energies are from the Fermi level, and states are counted down to −12 eV, or −17 for La 5d and Zn 3d. A shell may have gaps between its marks, so its centre is a mean and needn't be a level. Weight in a distant band can pull a mark far out, and the centre too.", "Densities of states are of both spins, and are converged to about 5%, except beside narrow peaks and in dips. Those at the Fermi level are averaged over about 0.1 eV, so beside a steep edge they take in its tail.", "The rest of the states lies in shells that aren't named, such as most elements' outer s, or in no orbital, as between the atoms. Most metals' empty p shells aren't projected on, so their neighbours' counts and shares take in part of that weight.", "The d shell of La is wide enough to take in part of the neighbours' states, so its weight in the filled states and at the Fermi level can be too high.", "The f shell of La is empty in the free atom, so its count is mixed in from other states, and its weight in the filled states and at the Fermi level depends much on the projection."], "values": {"filled_shells": {"La 5d": {"electrons_per_atom": 2.9, "centre_eV": -1.86, "lower_mark_eV": -4.0, "upper_mark_eV": -0.3}, "La 4f": {"electrons_per_atom": 0.2, "centre_eV": -1.22, "lower_mark_eV": -2.5, "upper_mark_eV": -0.2}, "Ni 3d": {"electrons_per_atom": 9.0, "centre_eV": -1.7, "lower_mark_eV": -2.3, "upper_mark_eV": -1.0}, "Zn 3d": {"electrons_per_atom": 10.0, "centre_eV": -7.06, "lower_mark_eV": -7.1, "upper_mark_eV": -7.0}}, "states_at_the_fermi_level_per_eV_per_atom": 0.56, "mean_states_per_eV_per_atom_in_ranges_from_the_fermi_level": {"−1.5 to 0 eV": 0.88, "−0.3 to 0 eV": 0.66, "0 to 0.3 eV": 0.44, "0 to 1.5 eV": 0.56}, "shares_at_the_fermi_level_percent": {"La 5d": 43, "Ni 3d": 16, "La 4f": 5, "the rest": 37}, "states_at_the_fermi_level_per_eV_per_atom_of_its_element": {"La 5d": 0.96, "La 4f": 0.1, "Ni 3d": 0.36, "Zn 3d": 0.008}}, "structure": {"cell": {"a": 9.958, "b": 4.24, "c": 8.023, "beta": 89.98}, "sites": [["La", "2a", 0, 0, 0], ["La", "2a", 0.109, 0, 0.477], ["Mg", "2a", 0.3894, 0, 0.2886], ["Mg", "2a", 0.3958, 0, 0.6847], ["Mg", "2a", 0.7094, 0, 0.796], ["Ni", "2a", 0.2653, 0, 0.9965], ["Ni", "2a", 0.8314, 0, 0.4787], ["Zn", "2a", 0.7118, 0, 0.1822]], "relaxed_in": "r²SCAN", "starting_structure": "a calculated one from the Open Quantum Materials Database"}, "ground_state": {"method": "r²SCAN", "program": "our DFT code", "energy_above_hull_meV_per_atom": 6, "magnetic_order": "none"}, "notes_on_the_results": {"notes": ["Within 1.5 eV of the Fermi level the density of states, per eV and atom and averaged over about 0.1 eV, is highest (2.22) at the lower end of that range. Within 1.5 eV of the Fermi level it is lowest (0.39) at +1.30 eV."]}, "run_times": {"this_property": ["Our DFT code, r²SCAN single point with density of states (8 atoms, 405 k-points, 2,312-point k-mesh for the density of states): 60 s on 16 vCPUs (AMD EPYC)."]}}